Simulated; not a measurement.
{"formula": "Rb2PtCl6", "space_group": "Fm-3m", "property": "point defect", "of": {"defect": "K on Rb's site"}, "method": {"name": "r²SCAN+rVV10 supercell at one k-point, searched from several starting structures in PBEsol, corrected for its size, and set against HSE06's band edges", "program": "VASP 6.6.1, with our DFT code for the band edges and the permittivity, and pydefect 0.10.1 for the correction"}, "notes": ["Charges from +2 to −2 were calculated, in a supercell of 54 atoms whose images lie 12.0 Å apart. There, at one mean-value k-point, away from Γ, VASP relaxed 15 defect structures with PBEsol, and then, with r²SCAN+rVV10, the best at each charge that the defect held. A relaxation stops, often at its first step in the second functional, once it is predicted to gain under 4 meV more in the first or 8 meV in the second, and that gain is counted. One that runs out of steps may have up to 50 meV left. The size correction (after Kumagai and Oba) uses a static permittivity of 5.4.", "Cl₂ is taken as no richer than at 1000 K and 1 bar, and all else is at 0 K.", "An electron that might trap itself beside it wasn't sought. Only the nearest neighbours are listed, so longer bonds may be left out. In such a compound of Pt, HSE06's gap may be too wide as well as too narrow, and the levels' depths err with it. The edges' error also passes into the formation energies of charged states, and of those with a shallow or localised carrier.", "The remaining notes are on the crystal's structure and ground state.", "In our tests on compounds of Rh, Ir, Pd, Pt or Au with oxygen or a halogen, the gap in r²SCAN+rVV10 was typically 30 to 50% narrower than HSE06's, which may itself be too wide.", "With spin–orbit coupling a gap in r²SCAN+rVV10 is usually too narrow, so it needn't be nearer the real one than the gap without."], "caution": "Some of these results are doubtful; see the notes after them.", "values": {"host_band_gap_eV": 3.15, "stable_charges": [0], "transition_levels": [], "formation_energy_with_fermi_level_at_valence_band_top_eV": {"0": 0.13}, "formation_energy_with_fermi_level_in_mid_gap_eV": 0.13, "growth_for_these_energies": {"favours_the_defect": "most", "chemical_potentials_from_elements_at_0_K_eV": {"K": -3.38, "Rb": -3.4}, "in_equilibrium_with": ["Cl₂ gas at 1000 K and 1 bar", "elemental Pt", "solid KCl from the Materials Project"]}}, "structure": {"cell": {"a": 9.824}, "sites": [["Rb", "8c", 0.25, 0.25, 0.25], ["Pt", "4a", 0, 0, 0], ["Cl", "24e", 0.2374, 0, 0]], "relaxed_in": "r²SCAN+rVV10", "starting_structure": "a measured one from the Crystallography Open Database"}, "ground_state": {"method": "r²SCAN+rVV10", "program": "our DFT code", "energy_above_hull_meV_per_atom": 0, "magnetic_order": "none"}, "notes_on_the_results": {"notes": ["Aligned by the mean electrostatic potential, HSE06's valence-band top lies 0.74 eV below r²SCAN+rVV10's, and its conduction-band bottom 0.41 eV above r²SCAN+rVV10's, whose gap is 2.01 eV with the supercell's settings. These values leave out spin–orbit coupling, which narrows the ground state's gap by 0.14 eV. Unless it is said below, a deep level stays put while those edges move, so its depth changes by that edge's shift.", "At a charge of 0, it has 12 Cl at 3.43 to 3.46 Å, where Rb had 12 Cl at 3.48 Å. At a charge of +1 the defect has the localised hole. 34% of its orbital is on one Pt, with 27% in all on three Cl nearby. The Pt's 6 bonds to Cl, of 2.33 Å, change by between −0.03 and +0.01 Å. Farther out, one K at 4.23 Å moves most, by 0.17 Å outwards.", "The following capture's numbers are only for information, and aren't settled, since the energy of one of its two charges isn't. At a charge of +1 the defect can capture an electron from the conduction-band bottom, which frees 2.94 eV. The atoms then move, by 2.9 amu^½ Å in mass-weighted distance, and give 0.28 eV to phonons, so the emission peaks at 2.66 eV. Of that relaxation, 0.18 eV is the correction for the cell's size, mostly for the ions' polarisation beyond it. The motion and its forces are only those within the cell. By the forces that set off that motion, the phonons' mean energy is 20 meV, and so the Huang–Rhys factor is 14. That makes the band 0.18 eV wide at half its height in the cold, and 0.29 eV at 300 K. The two states' parabolas cross 6.4 eV up, which is the classical barrier to capture without light. Any error in HSE06's gap passes into these energies.", "A hole traps itself beside it by 0.22 eV, and in the perfect crystal by perhaps 0.18 eV, so the defect hardly binds it, and the energy and levels at a charge of +1 aren't counted.", "These numbers aren't settled, and are only for information. With the Fermi level at the valence-band top, the formation energy came out at −0.09 eV at a charge of +1. A localised carrier's energy is from an orbital of the distorted cell without it, and moves with its band edge from r²SCAN to HSE06. Counted from the valence-band top, the runs put the level (+1/0) at 0.22 eV."], "on_the_method": {"known_error": "This sort of defect wasn't checked systematically, but donors' levels deeper than 0.1 eV were 0.4 eV from measured ones on average, and anion vacancies' 0.6 eV; formation energies were 0.5 eV off for Schottky and Frenkel pairs, nearly all in halides, and a like calculation of neutral oxygen vacancies was 0.8 eV off."}}, "run_times": {"this_property": ["Our DFT code, r²SCAN single point, 2 runs (9 atoms): 5 s (4×4×4 k-mesh) and 9 s (6×6×6 k-mesh) on 4 vCPUs (AMD EPYC).", "Our DFT code, r²SCAN single point with band energies, 2 runs (9 atoms, 4×4×4 k-mesh): 6 s (bands at 3 k-points) and 9 s (bands at 20 k-points) on 4 vCPUs (AMD EPYC).", "Our DFT code, HSE06 single point (9 atoms, 4×4×4 k-mesh): 18 s on 16 vCPUs (AMD EPYC).", "Our DFT code, r²SCAN single point with band energies (9 atoms, 5×5×5 k-mesh, bands at 4 k-points): 9 s on 4 vCPUs (AMD EPYC).", "Our DFT code, r²SCAN DFPT Γ-point phonons, permittivity and Born charges with their ground state (9 atoms, 4×4×4 k-mesh, further k-points of its own for the field's response): 18 s on 16 vCPUs (AMD EPYC).", "pydefect, finite-size charge corrections, 17 runs: 2 to 4 s each on 4 vCPUs (Intel Xeon), summing to 40 s.", "Its runs, timed or not, include those on the perfect crystal, and any on an element, but not those behind its hull of competing phases."]}}